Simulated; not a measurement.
{"formula": "RaGd2PtO5", "space_group": "P4/mbm", "property": "Mössbauer parameters", "of": {"nucleus": "155Gd"}, "method": {"name": "r²SCAN", "program": "dft", "known_error": "In our tests its isomer shifts missed 17 measured ones by 0.02 mm/s on average, of a range of 0.7."}, "notes": ["The parameters are for atoms at rest. Velocities are for the γ ray of 86.5 keV. The coupling is eQVzz, for the ground level's tabulated quadrupole moment Q of +1270 mb (Stone, IAEA, INDC(NDS)-0833, 2021).", "The isomer shift is against a source in SmPd₃, from the density at the nucleus by a straight line that is fitted to the measured shifts of 17 sites. Thirteen of those sites are in closely related silicides, and none is in an oxide. In our tests on three metals, Vzz was 0.4 to 1.6 times the measured one.", "Spin–orbit coupling is left out, which can move the gradients at and beside Gd and Pt. In our tests it moved some heavy elements' by next to nothing, and Bi's in Bi₂Se₃ by over half.", "The gradients are those of the magnetic state, whose order, uneven filling of the orbitals or slight distortion can give a site a gradient or an asymmetry that the structure's symmetry forbids.", "The remaining notes are on the crystal's structure and ground state.", "Nearly all the compounds of Ra from which the hull is built are copies of like elements' compounds, so a missing competing phase is likelier than usual.", "The gap in r²SCAN is typically 20 to 30% too narrow, by our tests.", "With spin–orbit coupling a gap in r²SCAN is usually too narrow, so it needn't be nearer the real one than the gap without.", "r²SCAN can choose the wrong magnetic order, or give one to a crystal that really has none."], "values": {"sites": {"Gd": {"isomer_shift_mm_per_s": 0.57, "quadrupole_coupling_mm_per_s": 5.16, "Vzz_1e21_V_per_m2": 11.7, "asymmetry": 0.17, "Vzz_axis": "along c"}}}, "structure": {"cell": {"a": 6.67, "c": 5.941}, "sites": [["Ra", "2a", 0, 0, 0], ["Gd", "4h", 0.1746, 0.6746, 0.5], ["Pt", "2d", 0, 0.5, 0], ["O", "2b", 0, 0, 0.5], ["O", "8k", 0.3621, 0.8621, 0.26]], "relaxed_in": "r²SCAN", "starting_structure": "a guess, made by putting other elements into another crystal's structure, with its cell estimated from like compounds, by learned potentials and a fit to DFT's volumes"}, "ground_state": {"method": "r²SCAN", "program": "dft", "energy_above_hull_meV_per_atom": 0, "magnetic_order": "antiferromagnetic"}, "notes_on_the_results": {"notes": ["No hyperfine field is given, since in our tests at Eu and Gd its contact part was 3 to 8 times the whole measured field."]}, "run_times": {"this_property": ["r²SCAN single point with electric field gradients (18 atoms, 144 k-points, spin-polarised): 32 s on 16 vCPUs (Intel Xeon)."]}}